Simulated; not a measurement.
{"formula": "In2SiS3", "space_group": "P-1", "property": "lattice thermal conductivity", "of": {"temperature_K": 300}, "method": {"name": "the phonons' Boltzmann equation by relaxation times, with three-phonon and isotope scattering, and wave-like tunnelling between branches, on forces from r²SCAN+rVV10", "program": "The DFT code and phono3py 4.13, with our own scripts for the force constants", "known_error": "In our tests near 300 K, some in PBEsol, crystals that were too anharmonic for this method or had imaginary modes came out at 0.3 to 4 times the measured value."}, "notes": ["The crystal is taken as perfectly ordered, and any mixing of its elements on one kind of site, as in a solid solution, would usually lower the conductivity, and greatly if their masses differ widely.", "An element's sites are numbered in the order in which the structure lists them.", "Wavevectors q are in the reciprocal axes of the conventional cell.", "The remaining notes are on the crystal's structure and ground state.", "The gap in r²SCAN+rVV10 is typically 20 to 30% too narrow, by our tests."], "caution": "Some of these results are doubtful; see the notes after them.", "structure": {"cell": {"a": 6.272, "b": 6.607, "c": 8.201, "alpha": 113.68, "beta": 93.75, "gamma": 101.52}, "sites": [["In", "2i", -0.0137, 0.1159, 0.3459], ["In", "2i", 0.2857, 0.738, 0.097], ["Si", "2i", 0.4506, 0.5716, 0.6821], ["S", "2i", 0.1219, 0.517, 0.724], ["S", "2i", 0.3246, 0.2708, 0.0784], ["S", "2i", 0.4984, 0.7499, 0.5097]], "relaxed_in": "r²SCAN+rVV10", "starting_structure": "a calculated one from the Alexandria database"}, "values": {"conductivity_W_per_m_K": null}, "ground_state": {"method": "r²SCAN+rVV10", "program": "dft", "energy_above_hull_meV_per_atom": 90, "magnetic_order": "none"}, "notes_on_the_results": {"notes": ["The conductivity isn't settled, since the fitted force constants give imaginary phonons, among them one of 8i cm⁻¹ at q = (1/6, −1/4, 7/12) (in the Brillouin zone of P-1), with 88% of its kinetic energy on In (71% on In1 and 17% on In2) and 11% on S, which may be the fit's error or a real instability.", "With the imaginary modes simply left out, phono3py gives 0.32 W/(m K) at 300 K, as a mean over directions, with principal values from 0.23 to 0.43. That is by relaxation times and tunnelling, and without four-phonon scattering. It may be far off, and counts as no value. In our test in DFT, five real crystals with modes of up to 110i cm⁻¹ came out at 0.3 to 1.9 times their measured conductivities.", "In its harmonic spectrum, by frozen waves, a mode at Γ or on the zone's boundary is too soft, beside the calculation's noise, to be sure of its frequency or that it's real.", "The remaining notes are on the crystal's structure and ground state.", "Another structure of this formula, one built by analogy with a form of Tl₂SiS₃, in space group P-1 too but with its atoms arranged differently, lies 6 meV per atom below the crystal."]}, "run_times": {"this_property": ["Drawing of randomly displaced supercells: 3 s on 4 vCPUs (Intel Xeon).", "r²SCAN+rVV10 single point, 146 runs: from 7 s (36 atoms, 6 k-points) to 21 s (60 atoms, 12 k-points) on 16 vCPUs (AMD EPYC), summing to 28 min.", "r²SCAN DFPT permittivity and Born charges with their ground state (12 atoms, 60 k-points, further k-points of its own for the field's response): 3.1 min on 4 vCPUs (Intel Xeon Platinum 8488C).", "phono3py, harmonic phonons, after a fit of force constants to given forces (12 atoms, 693 q-points): 3.2 min on 16 vCPUs (AMD EPYC).", "phono3py, phonon Boltzmann transport by relaxation times with three-phonon scattering, after a fit of force constants to given forces (12 atoms, 693 q-points): 7.5 min on 16 vCPUs (AMD EPYC).", "Together these used 11 vCPU-hours."]}}